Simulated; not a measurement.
{"formula": "Fe2B3", "space_group": "P6_3/mmc", "property": "electric field gradients and quadrupole couplings", "method": {"name": "r²SCAN", "program": "dft", "known_error": "In our tests on 74 crystals, none a known magnet or with a U, 83 quadrupole couplings lay typically 10% from the measured ones, but small ones can be far off, and in four salts with nearly degenerate d orbitals Fe's Mössbauer splittings were mostly 1.6 to 3 times too large."}, "notes": ["The gradients are for atoms at rest. Vzz is the tensor's principal value of largest size. A coupling is the size of eQVzz/h, for the isotope's tabulated quadrupole moment Q (Stone, IAEA, INDC(NDS)-0833, 2021). A site's number counts its element's sites in the structure's order.", "The gradients are those of the magnetic state, whose order, uneven filling of the orbitals or slight distortion can give a site a gradient or an asymmetry that the structure's symmetry forbids. Where it makes a site's atoms differ, the largest is given. An NQR line leaves out the hyperfine field of that order, which would split it.", "The remaining notes are on the crystal's structure and ground state.", "r²SCAN puts the magnetic metals Cr, Fe and Co too low in energy beside many of their compounds, so one that has been made can seem unstable, most of all where that element is among its competing phases."], "caution": "Some of these results are doubtful; see the notes after them.", "values": {"sites": {"Fe": {"Vzz_1e21_V_per_m2": -1.33, "asymmetry": 0.42}, "B1": {"Vzz_1e21_V_per_m2": 0.06, "asymmetry": 0.77, "Vzz_axis": "at right angles to c", "isotope": "11B", "quadrupole_coupling_size_MHz": 0.061, "highest_NQR_line_MHz": 0.033}, "B2": {"Vzz_1e21_V_per_m2": -0.56, "asymmetry": 0.1, "Vzz_axis": "along c", "isotope": "11B", "quadrupole_coupling_size_MHz": 0.553, "highest_NQR_line_MHz": 0.277}}}, "structure": {"cell": {"a": 2.75, "c": 11.824}, "sites": [["Fe", "4f", "1/3", "2/3", 0.6409], ["B", "2c", "1/3", "2/3", 0.25], ["B", "4f", "1/3", "2/3", 0.033]], "relaxed_in": "r²SCAN", "starting_structure": "a calculated one from the Alexandria database"}, "ground_state": {"method": "r²SCAN", "program": "dft", "energy_above_hull_meV_per_atom": 170, "magnetic_order": "antiferromagnetic", "kind_of_order_is_decided_in_this_method": false}, "notes_on_the_results": {"notes": ["By Löwdin's projections, B1's p orbital along the axis of Vzz holds 0.83 electrons, and the two across it 0.84 each on average; B2's p orbital along the axis of Vzz holds 0.95 electrons, and the two across it 0.79 each on average. These counts move charge from anions to cations, so they compare only between sites with like neighbours, and to about 0.03 electron. In our tests an imbalance of under 0.2 electron followed the gradient poorly.", "At Fe, a coarser mesh of k-points may change the gradient by up to a quarter, or by 0.04 × 10²¹ V/m² where it is small.", "The remaining notes are on the crystal's structure and ground state.", "The magnetic order is undecided, since the lowest states are too close to rank with confidence. DFT often gives a metal weak moments that the real one lacks, so this one's may not be real.", "In its magnetic order, a distortion strains the crystal by up to 0.3%, which is averaged out in the structure that is given."]}, "run_times": {"this_property": ["r²SCAN single point with electric field gradients, 2 runs (20 atoms, spin-polarised): 23 s (546 k-points) and 44 s (1,200 k-points) on 16 vCPUs (AMD EPYC).", "r²SCAN single point (20 atoms, 810 k-points, spin-polarised): 40 s on 16 vCPUs (AMD EPYC).", "Together these used 29 vCPU-minutes."]}}